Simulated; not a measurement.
{"formula": "La3Pd4Ge4", "space_group": "Immm", "property": "phonon spectrum", "method": {"name": "harmonic phonons by finite displacements in r²SCAN", "program": "The DFT code for the forces and phonopy 4.13 for the interpolation, with our own scripts for the force constants and sums", "known_error": "In our tests on crystals that r²SCAN makes metals without moments, the entropy at 298 K was typically 2% from the measured one and at worst 13% too low (13 crystals), the highest optical frequency at Γ, without any longitudinal shift, typically 4% and at worst 14% (14), and the zone's boundary wasn't tested."}, "notes": ["The force constants are from frozen waves at 12 distinct wavevectors, on a superlattice that is at least 12 Å across. The softest waves were calculated again with more k-points.", "The electrons are smeared by 0.15 eV, which weakens any anomaly that comes from the Fermi surface.", "The sums over the modes are given whether or not the crystal survives to each temperature, and leave out anharmonicity, thermal expansion and the electrons' part.", "The k-points can move a metal's low modes far: in our tests a denser mesh raised one by half in one metal, and made a large imaginary one real in another.", "An instability that the Fermi surface causes between the calculated wavevectors could be missed, as could a weak one to a uniform strain.", "The Debye temperature is that of a Debye spectrum with the same mean frequency, and can lie far from the usual one, which rests on the sound waves.", "The dispersion's lines are in the reciprocal axes of the conventional cell, and run from Γ up to the wave that doubles the primitive cell.", "Wavevectors q are in the reciprocal axes of the conventional cell."], "structure": {"cell": {"a": 4.252, "b": 4.399, "c": 25.158}, "sites": [["La", "2a", 0, 0, 0], ["La", "4j", 0.5, 0, 0.3518], ["Pd", "4i", 0, 0, 0.2495], ["Pd", "4j", 0.5, 0, 0.0975], ["Ge", "4i", 0, 0, 0.45], ["Ge", "4j", 0.5, 0, 0.1971]], "relaxed_in": "r²SCAN", "starting_structure": "a calculated one from the Materials Project"}, "values": {"has_imaginary_modes": false, "highest_frequency_cm-1": 229, "optical_frequencies_at_gamma_cm-1": [44, 48, 59, 61, 69, 78, 79, 84, 88, 93, 95, 97, 98, 100, 102, 104, 108, 115, 116, 126, 155, 168, 179, 200, 201, 209, 212, 215, 226, 226], "frequencies_at_zone_boundary_cm-1": {"q = (0, 0, 1)": [26, 26, 26, 29, 55, 60, 63, 70, 71, 80, 80, 82, 82, 96, 97, 98, 98, 105, 105, 109, 112, 116, 137, 152, 168, 179, 201, 201, 209, 213, 217, 226, 227], "q = (1/2, 0, 1/2)": [34, 44, 45, 65, 66, 72, 72, 74, 81, 82, 84, 85, 86, 86, 87, 96, 101, 103, 115, 119, 120, 128, 132, 156, 169, 169, 186, 186, 208, 209, 214, 223, 223], "q = (1/2, 1/2, 0)": [53, 63, 66, 70, 75, 77, 79, 84, 87, 88, 91, 92, 97, 101, 102, 102, 107, 107, 110, 114, 132, 136, 138, 158, 160, 180, 188, 188, 194, 202, 219, 219, 226], "q = (0, 1/2, 1/2)": [59, 59, 60, 62, 70, 74, 77, 79, 80, 81, 84, 90, 92, 92, 93, 93, 94, 97, 104, 110, 119, 123, 140, 161, 162, 181, 193, 200, 201, 201, 219, 222, 229]}, "dispersion_cm-1": {"(ζ, 0, 0)": {"ζ = 0": [0, 0, 0, 44, 48, 59, 61, 69, 78, 79, 84, 88, 93, 95, 97, 98, 100, 102, 104, 109, 115, 116, 126, 155, 168, 179, 200, 201, 209, 213, 215, 226, 226], "ζ = 1/2": [34, 44, 45, 65, 66, 72, 72, 74, 82, 82, 84, 84, 85, 86, 87, 96, 101, 103, 115, 119, 120, 128, 132, 156, 169, 169, 186, 186, 208, 209, 214, 223, 223], "ζ = 1": [26, 26, 26, 29, 55, 60, 63, 70, 71, 80, 80, 82, 82, 96, 97, 98, 98, 105, 105, 109, 112, 116, 137, 152, 168, 179, 201, 201, 209, 213, 217, 226, 227]}, "(0, ζ, 0)": {"ζ = 0": [0, 0, 0, 44, 48, 59, 61, 69, 78, 79, 84, 88, 93, 95, 97, 98, 100, 102, 104, 109, 115, 116, 126, 155, 168, 179, 200, 201, 209, 213, 215, 226, 226], "ζ = 1/2": [60, 60, 60, 62, 70, 74, 77, 79, 80, 81, 84, 90, 92, 92, 92, 93, 94, 97, 104, 110, 119, 123, 140, 161, 161, 181, 193, 200, 201, 201, 219, 222, 229], "ζ = 1": [26, 26, 26, 29, 55, 60, 63, 70, 71, 80, 80, 82, 82, 96, 97, 98, 98, 105, 105, 109, 112, 116, 137, 152, 168, 179, 201, 201, 209, 213, 217, 226, 227]}, "(0, 0, ζ)": {"ζ = 0": [0, 0, 0, 44, 48, 59, 61, 69, 78, 79, 84, 88, 93, 95, 97, 98, 100, 102, 104, 109, 115, 116, 126, 155, 168, 179, 200, 201, 209, 213, 215, 226, 226], "ζ = 1/2": [13, 14, 30, 38, 40, 61, 66, 70, 78, 79, 80, 83, 86, 97, 97, 97, 99, 103, 104, 111, 112, 116, 133, 154, 168, 179, 200, 201, 209, 212, 216, 226, 227], "ζ = 1": [26, 26, 26, 29, 55, 60, 63, 70, 71, 80, 80, 82, 82, 96, 97, 98, 98, 105, 105, 109, 112, 116, 137, 152, 168, 179, 201, 201, 209, 213, 217, 226, 227]}}, "density_of_states": {"bin_width_cm-1": 20, "percent_of_modes": [0, 2, 7, 16, 24, 13, 7, 2, 6, 6, 9, 6]}, "mean_frequency_cm-1": 120, "mean_frequency_by_element_cm-1": {"La": 92, "Pd": 108, "Ge": 154}, "debye_temperature_of_the_mean_frequency_K": 231, "widest_gap_cm-1": 12, "branch_groups": [{"branches": 23, "range_cm-1": [0, 140], "kinetic_energy_percent": {"Pd": 43, "La": 38, "Ge": 19}}, {"branches": 10, "range_cm-1": [152, 229], "kinetic_energy_percent": {"Ge": 75, "Pd": 22}}], "zero_point_energy_meV_per_atom": 22.4, "vibrational_free_energy_meV_per_atom": {"50 K": 21, "100 K": 15, "200 K": -11, "298 K": -49, "600 K": -209, "1000 K": -481}, "vibrational_entropy_J_per_K_mol_atoms": {"50 K": 6.4, "100 K": 17.2, "200 K": 32.1, "298 K": 41.6, "600 K": 58.7, "1000 K": 71.4}, "isochoric_heat_capacity_J_per_K_mol_atoms": {"50 K": 11.5, "100 K": 19.2, "200 K": 23.2, "298 K": 24.1, "600 K": 24.7, "1000 K": 24.9}, "isochoric_specific_heat_at_298_K_J_per_g_K": 0.234, "mean_on_site_force_constant_N_per_m": {"La": 74, "Pd": 89, "Ge": 117}, "rms_displacement_along_one_axis_at_298_K_Å": {"La": 0.094, "Pd": 0.105, "Ge": 0.098}, "rms_displacement_along_one_axis_at_0_K_Å": {"La": 0.038, "Pd": 0.042, "Ge": 0.044}, "rms_displacement_by_axis_at_298_K_Å": {"La": {"a": 0.091, "b": 0.094, "c": 0.097}, "Pd": {"a": 0.115, "b": 0.103, "c": 0.096}, "Ge": {"a": 0.114, "b": 0.09, "c": 0.089}}}, "measured": ["Measured: Debye temperature 256 K (U3Ni4Si4-type, calorimetric, thermal relaxation calorimetry)."], "ground_state": {"method": "r²SCAN", "program": "dft", "energy_above_hull_meV_per_atom": 0, "magnetic_order": "none"}, "notes_on_the_results": {"notes": ["The zone's boundary is listed only where a wave doubles the cell. The softest mode there has 38% of its kinetic energy on Pd, 33% on La and 29% on Ge, and moves the atoms mostly along b."]}, "run_times": {"this_property": ["r²SCAN single point, 117 runs: from 21 s (11 atoms, 480 k-points) to 12 min (44 atoms, 120 k-points) on 16 vCPUs, summing to 7.1 h.", "phonopy, phonon spectrum and thermal properties from given force constants (11 atoms): 4 s on 4 vCPUs (Intel Xeon).", "phonopy, phonon density of states from given force constants (11 atoms): 3 s on 4 vCPUs (Intel Xeon).", "phonopy, phonon dispersion from given force constants (11 atoms): 2 s on 4 vCPUs (Intel Xeon).", "Together these used 113 vCPU-hours."]}}